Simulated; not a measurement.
{"formula": "CaIn2Sb2", "space_group": "P6_3/mmc", "property": "optical response and colour of a metal", "method": {"name": "r²SCAN+rVV10", "program": "dft", "known_error": "In our tests on 21 metals, its reflectance near 633 nm missed the measured one by 4 percentage points in the median, but by 19 to 28 in copper, TiN and AuAl₂, and in an earlier test by 38 in VN."}, "notes": ["The spectrum is that of independent particles, without local fields or spin–orbit coupling. The free electrons' damping isn't calculated, but taken as 0.1 eV. The transitions between bands are smeared by 0.1 eV, and their lifetimes, which would smooth peaks and dips, are left out.", "A reflectance is a flat surface's at normal incidence, and the colour is that of its mirror reflection in daylight. They and ε are means over polarisations. The film is free-standing and has that mean ε, and the sunlight is AM1.5G. The sphere is far smaller than the wavelength, and a value for a range is a mean over photon energy."], "caution": "Some of these results are doubtful; see the notes after them.", "structure": {"cell": {"a": 4.46, "c": 18.406}, "sites": [["Ca", "2a", 0, 0, 0], ["In", "4f", "1/3", "2/3", 0.1743], ["Sb", "4f", "1/3", "2/3", 0.6054]], "relaxed_in": "r²SCAN+rVV10", "starting_structure": "a calculated one, made by putting other elements into a structure from the Materials Project or the Crystallography Open Database and relaxing it with the learned potential PET-OMat"}, "values": {"unscreened_plasma_energy_of_free_electrons_eV": null, "polarisation_of_plasmon_and_onset": "none, as they are those of the mean ε", "lowest_plasmon_eV": null, "interband_onset_eV": 1.06, "reflectance_percent": {"450 nm": 52, "550 nm": 48, "633 nm": 45, "650 nm": 44}, "permittivity_at_633_nm": {"ε1": 22, "ε2": 9.0}, "interband_ε2": {"0.5 eV": 0.01, "0.75 eV": 0.23, "1 eV": 0.78, "1.25 eV": 1.7, "1.5 eV": 2.5, "2 eV": 9.7, "3 eV": 25, "5 eV": 7.8}, "colour_CIELAB": {"L*": 75, "a*": -1, "b*": -5, "C*": 5}, "sunlight_absorbed_by_an_opaque_piece_percent": 57, "daylight_through_a_10_nm_film_percent": 24, "width_of_hyperbolic_range_eV": 0.0, "absorption_of_a_small_sphere_in_water_um2_per_um3": {"400 to 700 nm": 6.3, "700 to 1350 nm": 0.65}, "mean_interband_ε2_from_800_to_2500_nm": 1.0}, "ground_state": {"method": "r²SCAN+rVV10", "program": "dft", "energy_above_hull_meV_per_atom": 0, "magnetic_order": "none"}, "notes_on_the_results": {"notes": ["In this method it is a semimetal, whose few free carriers depend on how the Fermi level is smeared. Their plasma energy comes out about 0.9 eV (0.7 across c and 1.1 along c), which is too rough to count as a value, and the plasmon gets none either.", "Up to 8 eV, the mean ε₂ of the transitions between bands has a local peak of 25 at 3.0 eV. It first reaches 1 at 1.06 eV.", "At 633 nm, depending on the polarisation, it reflects 43% across c and 48% along c, a contrast of 5 points.", "The absorption of a small sphere of it in water has no strong, clear peak between 0.5 and 5 eV, but rises to 65 μm² per μm³ by 5 eV. The sphere's plasmon needs ε₁ near −3.5 and a small ε₂.", "From 3.39 eV to 4.42 eV, ε₁ is negative for one polarisation and positive for another, and that is the widest of several such stretches. But to count as hyperbolic it has to be larger in size than ε₂ in both, and no such range is 0.05 eV wide. Within that stretch it comes nearest at 4.28 eV, where ε is −7.0 + 11i across c and 2.7 + 13i along c."]}, "run_times": {"this_property": ["r²SCAN+rVV10 single point with independent-particle optics (10 atoms, 300 k-points, 162 bands, k·p interpolation between the k-points): 69 s on 4 vCPUs (Intel Xeon 6975P-C)."]}}